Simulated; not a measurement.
{"formula": "CrN", "space_group": "P6_3/mmc", "property": "lattice thermal conductivity", "of": {"temperature_K": 600}, "method": {"name": "the phonons' Boltzmann equation with three-phonon, four-phonon and isotope scattering but none by spins, and wave-like tunnelling between branches, on forces from r²SCAN", "program": "The DFT code, phono3py 4.13 and FourPhonon 1.3, with our own scripts for the force constants", "known_error": "In our test of r²SCAN near 300 K on 44 crystals that are bonded in three dimensions, it lay typically 13% above single crystals' measured values and 50% above polycrystals', and one in ten was off by a factor of 2. None of those was a metal or a magnet, or held hydrogen."}, "notes": ["The conductivity is a mean over directions, for the perfect lattice as it is at 0 K, whether or not that survives to this temperature.", "The force constants were fitted to the forces in 32 randomly displaced supercells, with Born charges found by perturbation theory with PBEsol+U, on the crystal as relaxed in that, with a U of 2.8 eV on Cr.", "The strongest bonds set the cubic forces' share, which says little of a loosely held atom.", "The carriers' medians are weighted by the heat that each mode carries, and that of the free path needn't be the product of the other two. These medians follow whichever modes still carry the heat, so more scattering can raise them.", "Branches are counted from the lowest at each wavevector.", "The phonons' mesh has 3,971 wavevectors, and a listed mode's share of the heat is that of all its equivalent wavevectors together. The modes nearest Γ also stand for the longer waves that the mesh misses, so their shares, and those of the lowest frequencies, depend on the mesh.", "Tunnelling between branches is in the conductivity, and is left out of the shares of the heat and of the medians.", "The grains' walls are taken to scatter every phonon. The values by axis within one grain have the bulk crystal's tunnelling.", "The heat capacity and the diffusivity too are the vibrations' alone.", "Wavevectors q are in the reciprocal axes of the conventional cell.", "The remaining notes are on the crystal's structure and ground state.", "r²SCAN can choose the wrong magnetic order, or give one to a crystal that really has none."], "caution": "The crystal's structure or ground state is in some doubt; see the notes after the results.", "structure": {"cell": {"a": 2.863, "c": 4.983}, "sites": [["Cr", "2a", 0, 0, 0], ["N", "2c", "1/3", "2/3", 0.25]], "relaxed_in": "r²SCAN", "starting_structure": "a calculated one from the Open Quantum Materials Database"}, "values": {"conductivity_W_per_m_K": 33, "conductivity_by_axis_W_per_m_K": {"a": 31, "b": 31, "c": 36}, "isotopically_pure_conductivity_W_per_m_K": 33, "conductivity_in_100_nm_grains_W_per_m_K": 18, "conductivity_by_axis_within_one_100_nm_grain_W_per_m_K": {"a": 17, "b": 17, "c": 22}, "frequency_below_which_heat_is_carried_in_100_nm_grains_cm-1": {"50%": 192, "90%": 357}, "percent_of_heat_by_the_lowest_three_branches_in_100_nm_grains": 74, "lattice_thermal_diffusivity_mm2_per_s": 7.7, "isochoric_heat_capacity_MJ_per_m3_K": 4.27, "heat_carriers": {"median_free_path_nm": 54, "median_speed_km_per_s": 5.0, "median_lifetime_ps": 9.7, "percent_of_heat_capacity_that_carries_half_the_heat": 0.97}, "frequency_below_which_heat_is_carried_cm-1": {"50%": 144, "90%": 287}, "percent_of_heat_by_frequency_cm-1": {"0 to 50": 5, "50 to 100": 30, "100 to 150": 17, "150 to 200": 20, "200 to 250": 13, "250 to 300": 6, "300 to 350": 3, "350 to 400": 1, "over 400": 5}, "percent_of_heat_by_branch": {"1": 23, "2": 33, "3": 29, "4": 3, "5": 5, "6": 2, "7 to 12": 4}, "modes_that_carry_the_most_heat": [{"branch": 2, "at": "q = (1/19, 0, 1/11)", "equivalent_wavevectors": 12, "frequency_cm-1": 52, "speed_km_per_s": 5.5, "lifetime_ps": 180, "percent_of_heat": 8.9}, {"branch": 3, "at": "q = (1/19, 0, 0)", "equivalent_wavevectors": 6, "frequency_cm-1": 62, "speed_km_per_s": 8.8, "lifetime_ps": 97, "percent_of_heat": 7.5}, {"branch": 1, "at": "q = (1/19, 0, 0)", "equivalent_wavevectors": 6, "frequency_cm-1": 34, "speed_km_per_s": 4.8, "lifetime_ps": 180, "percent_of_heat": 4.2}, {"branch": 3, "at": "q = (0, 0, 1/11)", "equivalent_wavevectors": 2, "frequency_cm-1": 62, "speed_km_per_s": 10, "lifetime_ps": 130, "percent_of_heat": 4.1}, {"branch": 3, "at": "q = (1/19, 1/19, 0)", "equivalent_wavevectors": 6, "frequency_cm-1": 107, "speed_km_per_s": 8.4, "lifetime_ps": 36, "percent_of_heat": 1.9}, {"branch": 2, "at": "q = (2/19, 0, 2/11)", "equivalent_wavevectors": 12, "frequency_cm-1": 102, "speed_km_per_s": 5.3, "lifetime_ps": 47, "percent_of_heat": 1.6}, {"branch": 3, "at": "q = (2/19, 1/19, 0)", "equivalent_wavevectors": 12, "frequency_cm-1": 160, "speed_km_per_s": 7.9, "lifetime_ps": 20, "percent_of_heat": 1.6}, {"branch": 2, "at": "q = (1/19, 1/19, 2/11)", "equivalent_wavevectors": 12, "frequency_cm-1": 95, "speed_km_per_s": 5.2, "lifetime_ps": 41, "percent_of_heat": 1.4}], "heat_capacity_weighted_anharmonic_linewidth_percent_of_frequency": 1.3, "cubic_forces_at_classical_thermal_displacements_percent_of_harmonic": 17, "four_phonon_percent_of_heat_carrying_phonons_scattering": 10, "tunnelling_percent_of_conductivity": 1}, "ground_state": {"method": "r²SCAN", "program": "dft", "energy_above_hull_meV_per_atom": 22, "magnetic_order": "antiferromagnetic"}, "notes_on_the_results": {"notes": ["The forces are those of the antiferromagnetic state that was calculated, at 0 K. Its spins then have less symmetry than the crystal, so the fit averages the force constants over their domains, and misses the harmonic forces by 10.9%. Heat that the spins carry is left out, and so is their scattering of phonons. That scattering would lower the lattice's part, above all where the spins are disordered. In our test at 300 K, MnF₂, MnO and MnTe, and NiO and Fe₂O₃ with a U, came out at 0.7 to 1.4 times their measured conductivities, but Cr₂O₃ at 3.4 times.", "The conductivity would be 12% higher without four-phonon scattering, and 2% lower in the relaxation-time approximation.", "Our own correction for the longest sound waves, which phono3py's mesh samples poorly, gives 11% of the conductivity.", "By the fitted force constants, the lowest optical mode at Γ is 222 cm⁻¹, moving the atoms mostly perpendicular to c, with 100% of its kinetic energy on Cr; and the lowest mode of the waves that double the cell, at A, is 169 cm⁻¹, moving the atoms mostly perpendicular to c, with 89% of its kinetic energy on Cr and 11% on N.", "A separate calculation of its harmonic spectrum, by frozen waves, found no imaginary mode at its own wavevectors.", "The remaining notes are on the crystal's structure and ground state.", "The crystal lies 22 meV per atom above another structure of this formula, a measured one (COD 9016422) in space group Fm-3m.", "A non-collinear magnetic order, of which none was calculated, is likely to be lower.", "In its magnetic order, a distortion strains the crystal by up to 0.7% and shifts atoms by up to 0.06 Å, which is averaged out in the structure that is given.", "Without a U, the gap in r²SCAN of a compound with moments on an open d shell can be several times too narrow."]}, "run_times": {"this_property": ["Drawing of randomly displaced supercells: 1 s on 4 vCPUs (Intel Xeon).", "r²SCAN single point, 36 runs (spin-polarised): from 24 s (48 atoms, 18 k-points) to 69 s (80 atoms, 12 k-points) on 16 vCPUs (AMD EPYC), summing to 27 min.", "PBEsol+U single point, 2 runs (16 atoms, spin-polarised): 7 s (72 k-points) and 12 s (256 k-points) on 4 vCPUs (AMD EPYC).", "PBEsol+U relaxation (16 atoms, 72 k-points, spin-polarised, 8 steps): 17 s on 4 vCPUs (AMD EPYC).", "PBEsol+U single point with band energies, 2 runs (16 atoms, 256 k-points, spin-polarised): 9 s (bands at 96 k-points) and 9 s (bands at 48 k-points) on 16 vCPUs (AMD EPYC).", "PBEsol+U single point with band energies, 2 runs (16 atoms, 256 k-points, spin-polarised): 13 s (bands at 10 k-points) and 18 s (bands at 20 k-points) on 4 vCPUs (AMD EPYC).", "PBEsol+U DFPT permittivity and Born charges with their ground state (16 atoms, 150 k-points, 1,440-point k-mesh for the field's response in a reduced basis, spin-polarised): 8.6 min on 16 vCPUs (AMD EPYC).", "phono3py and FourPhonon, phonon Boltzmann transport with three-phonon scattering and randomly sampled four-phonon processes, after a fit of force constants to given forces (4 atoms, 3,971 three-phonon q-points): 6.2 min on 16 vCPUs (AMD EPYC).", "Together these used 11 vCPU-hours."]}}